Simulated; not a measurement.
{"formula": "SrCaCuZn", "space_group": "R3m", "property": "electric field gradients and quadrupole couplings", "method": {"name": "r²SCAN+rVV10", "program": "dft", "known_error": "In our tests on 74 crystals, 83 quadrupole couplings of various elements lay typically 10% from the measured ones, and within 25% four times in five, though small ones can be far off."}, "notes": ["The gradients are for atoms at rest. Vzz is the tensor's principal value of largest size. A coupling is the size of eQVzz/h, for the isotope's tabulated quadrupole moment Q (Stone, IAEA, INDC(NDS)-0833, 2021)."], "caution": "Some of these results are doubtful; see the notes after them.", "values": {"sites": {"Sr": {"Vzz_1e21_V_per_m2": -1.4, "asymmetry": 0.0, "isotope": "87Sr", "quadrupole_coupling_size_MHz": 10.3, "highest_NQR_line_MHz": 1.72}, "Ca": {"Vzz_1e21_V_per_m2": 0.44, "asymmetry": 0.0, "isotope": "43Ca", "quadrupole_coupling_size_MHz": 0.435, "highest_NQR_line_MHz": 0.093}, "Cu": {"Vzz_1e21_V_per_m2": 3.59, "asymmetry": 0.0, "Vzz_axis": "along c", "isotope": "63Cu", "quadrupole_coupling_size_MHz": 19.1, "highest_NQR_line_MHz": 9.54}, "Zn": {"Vzz_1e21_V_per_m2": 5.76, "asymmetry": 0.0, "isotope": "67Zn", "quadrupole_coupling_size_MHz": 17.0, "highest_NQR_line_MHz": 5.1}}}, "structure": {"cell": {"a": 4.278, "c": 22.488}, "sites": [["Sr", "3a", 0, 0, 0], ["Ca", "3a", 0, 0, 0.176], ["Cu", "3a", 0, 0, 0.4274], ["Zn", "3a", 0, 0, 0.7609]], "relaxed_in": "r²SCAN+rVV10", "starting_structure": "a calculated one from the Alexandria database"}, "ground_state": {"method": "r²SCAN+rVV10", "program": "dft", "energy_above_hull_meV_per_atom": 22, "magnetic_order": "none"}, "notes_on_the_results": {"notes": ["By Löwdin's projections, Cu's d orbitals hold 9.79 electrons, and dxy + dx²−y² − (dxz + dyz)/2 − dz² is −0.01, with z along the axis of Vzz. These counts move charge from anions to cations, so they compare only between sites with like neighbours, and to about 0.03 electron. A positive imbalance makes Vzz more positive, but uneven p orbitals, which aren't counted, often outweigh it.", "At Sr, Ca and Zn, a coarser mesh of k-points may change the gradient by up to a quarter, or by 0.04 × 10²¹ V/m² where it is small."]}, "run_times": {"this_property": ["r²SCAN+rVV10 single point with electric field gradients, 2 runs (4 atoms): 16 s (4,000 k-points) and 36 s (8,788 k-points) on 16 vCPUs (AMD EPYC).", "r²SCAN+rVV10 single point (4 atoms, 2,048 k-points): 41 s on 4 vCPUs (AMD EPYC).", "Together these used 17 vCPU-minutes."]}}